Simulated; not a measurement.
{"formula": "Ag2MoI4O14", "space_group": "C2/c", "property": "relaxed structure and ground state", "method": {"name": "vdW-DF-cx", "program": "VASP 6.6.1", "in_general": "The crystal is relaxed with density functional theory in VASP, a plane-wave PAW code, using vdW-DF-cx, a nonlocal van der Waals functional, with spin. DFT starts from a learned potential's guess (PET-MAD or PET-OMat) where that lies near the starting structure, and from the starting structure too where the guess goes far. A few collinear magnetic orders are tried wherever a moment survives, and the relaxation keeps the starting symmetry unless such an order lowers it. All this is at 0 K, for perfectly ordered crystals, without zero-point energy, spin–orbit coupling or a Hubbard U. VASP gives the energies, forces and stresses, and our own optimiser moves the atoms and the cell, with the stress corrected for the finite cutoff."}, "values": {"volume_Å3_per_atom": 14.11, "density_g_per_cm3": 5.85, "formation_energy_eV_per_atom": -0.652, "band_gap_eV": 1.62, "least_direct_gap_eV": 1.78, "magnetic_order": "none"}, "structure": {"cell": {"a": 12.315, "b": 5.63, "c": 17.315, "beta": 99.13}, "sites": [["Ag", "8f", 0.1769, -0.0071, 0.4636], ["Mo", "4e", 0, 0.9324, 0.25], ["I", "8f", 0.0444, 0.422, 0.5904], ["I", "8f", 0.2162, 0.5073, 0.825], ["O", "8f", 0.0168, 0.1445, 0.8598], ["O", "8f", 0.0492, 0.3031, 0.9992], ["O", "8f", 0.1132, 0.1212, 0.2538], ["O", "8f", 0.1154, 0.3648, 0.7454], ["O", "8f", 0.1207, 0.3924, 0.3906], ["O", "8f", 0.166, 0.2521, 0.5697], ["O", "8f", 0.2322, 0.2607, 0.1222]], "relaxed_in": "vdW-DF-cx", "starting_structure": "a measured one from the Crystallography Open Database", "before_relaxation": {"space_group": "C2/c", "cell": {"a": 12.629, "b": 5.703, "c": 17.521, "beta": 99.78}, "sites": [["Ag", "8f", 0.1768, 0.0036, 0.461], ["Mo", "4e", 0, 0.9341, 0.25], ["I", "8f", 0.0413, 0.3962, 0.5886], ["I", "8f", 0.213, 0.4908, 0.8254], ["O", "8f", 0.0134, 0.1367, 0.8604], ["O", "8f", 0.0485, 0.3008, 0.9992], ["O", "8f", 0.1087, 0.1181, 0.2569], ["O", "8f", 0.1119, 0.3606, 0.7482], ["O", "8f", 0.127, 0.4086, 0.3911], ["O", "8f", 0.1612, 0.2468, 0.571], ["O", "8f", 0.2321, 0.2707, 0.1258]]}}, "measured": ["Measured at an unlisted temperature: a = 12.629 Å, b = 5.703 Å, c = 17.521 Å and β = 99.78° (Sun et al., Dalton Transactions, 2009; COD 7024506). The relaxed volume is 4.7% smaller. In the measured cell, the relaxed fractional coordinates put every atom within 0.16 Å of its measured place. One I atom's 3 nearest O in the measured crystal lie at a mean of 1.85 Å, and in the relaxed one the same atoms lie at a mean of 1.92 Å. Either the calculation or the measurement may be at fault, since published coordinates are often much less sure than the cell."], "notes_on_the_results": {"notes": ["Relaxed Ag₂MoI₄O₁₄: space group C2/c, 42 atoms in the primitive cell, 14.11 Å³ per atom, 5.85 g/cm³", "Neighbours: Ag has 6 O at 2.37 to 2.62 Å [distorted AgO₆ trigonal prism; 1 more O at 3.08 Å]. Mo has 6 O (2 at 1.75, 2 at 1.93 and 2 at 2.20 Å) [MoO₆ octahedron, uneven bonds, angles 76 to 105°]. I1 has 5 O at 1.86 to 2.35 Å. I2 has 3 O (1 at 1.82, 1 at 1.85 and 1 at 1.88 Å) [IO₃ trigonal pyramid]. O1 has 1 Mo at 1.93 Å, 1 I at 1.99 Å (Mo–O–I 128°) and 1 Ag at 2.57 Å. O2 and O5 have 2 I (1 at 1.85 to 1.90 and 1 at 2.22 to 2.35 Å) and 1 Ag at 2.44 to 2.62 Å. O3 has 1 Mo at 1.75 Å. O4 has 1 I at 1.88 Å and 1 Mo at 2.20 Å (I–O–Mo 131°). O6 has 1 I at 1.86 Å and 2 Ag at 2.37 and 2.55 Å. O7 has 1 I at 1.82 Å and 1 Ag at 2.39 Å (I–O–Ag 127°). The shortest Ag–Ag distance is 3.41 Å and Ag–Mo 4.00 Å.", "Formation energy: −0.652 eV per atom, from fcc Ag (space group Fm-3m), bcc Mo (space group Im-3m), solid I₂ (space group Cmce) and O₂ molecules.", "Magnetism: no moments survive from a start with parallel spins.", "Band gap (vdW-DF-cx): 1.62 eV, indirect, from the zone-boundary point k = (1, 0, 0) to Γ. The least direct gap is 1.78 eV, at a point near k = (0.08, 0.43, 0). Here k is in the reciprocal axes of the conventional cell."]}, "run_times": {"this_calculation": ["The learned potential PET-MAD, first guess at the structure, which DFT may not use (42 atoms): 20 s on 4 vCPUs (AMD EPYC).", "VASP, vdW-DF-cx single point, 2 runs (42 atoms): 5.2 min (12 k-points, spin-polarised, light settings) and 9.5 min (48 k-points) on 32 vCPUs (AMD EPYC).", "The learned potential PET-OMat, finite-difference Hessian to precondition DFT's relaxation (42 atoms): 13 s on 4 vCPUs (Intel Xeon).", "VASP, vdW-DF-cx relaxation (42 atoms, 12 k-points, 5 steps): 16 min on 32 vCPUs (AMD EPYC).", "VASP, vdW-DF-cx single point with band energies (42 atoms, 15 k-points, bands at 137 k-points): 27 min on 32 vCPUs (Intel Xeon).", "Together these used 31 vCPU-hours."]}}